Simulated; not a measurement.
{"material": "amorphous Zn₈₀In₂₀ oxide", "nominal_atomic_percent": {"In": 9.52, "O": 52.38, "Zn": 38.1}, "how_its_cells_were_made": "The learned potential PET-MAD-S 1.6 cooled 6 melts of about 104 atoms (starting temperature 2700 to 3200 K) at 60 to 200 K/ps, with its pressure corrected to DFT's, to 45% of their starting temperature, and then to 300 K in a few ps. VASP, in r²SCAN+rVV10 without spin, then relaxed each glass's atoms and volume at 0 K. Springs kept the hot anions from pairing. So fast a quench leaves more disorder than a real glass has, and the composition may really crystallise or unmix.", "cell": "Number 4 of 6. One cell's values scatter about the glass's.", "atoms_in_the_cell": {"In": 10, "O": 55, "Zn": 40}, "structure": {"method": "A learned potential's quench, last relaxed in r²SCAN+rVV10 by our DFT code.", "cubic_cell_side_angstrom": 10.965, "positions_angstrom": {"In": [[5.57, 9.74, 4.35], [9.98, 1.79, 7.2], [5.27, 6.12, 9.81], [0.67, 7.86, 4.6], [4.6, 3.04, 8.67], [4.7, 4.08, 3.6], [8.23, 7.06, 4.83], [5.18, 5.9, 6.79], [6.5, 6.96, 2.21], [1.98, 5.66, 7.33]], "O": [[3.9, 7.42, 0.11], [9.76, 0.31, 5.67], [8.93, 0.61, 2.42], [8.44, 2.79, 4.14], [7.95, 3.49, 0.66], [0.11, 2.7, 8.7], [2.88, 3.83, 7.08], [0.61, 1.35, 3.47], [7.28, 10.58, 7.88], [8.86, 8.19, 6.43], [6.29, 7.28, 7.98], [8.02, 2.59, 7.12], [8.45, 5.36, 6.1], [10.66, 4.6, 3.59], [5.99, 4.58, 8.25], [0.98, 5.64, 9.27], [1.87, 4.88, 0.99], [3.44, 1.94, 1.4], [4.81, 4.25, 10.64], [4.94, 1.76, 7.1], [5.68, 10.3, 2.13], [1.87, 0.03, 9.62], [1.36, 9.2, 6.32], [2.97, 10.1, 1.07], [9.01, 8.32, 9.49], [7.79, 8.56, 1.5], [4.69, 9.8, 6.48], [8.21, 0.36, 10.81], [5.85, 9.38, 10.01], [1.03, 8.34, 9.54], [3.73, 8.82, 4.07], [10.28, 10.84, 8.35], [10.64, 9.76, 0.8], [9.9, 6.4, 0.68], [2.7, 3.62, 3.84], [1.9, 6.78, 3.13], [1.94, 1.15, 6.37], [6.81, 6.45, 0.16], [4.64, 5.94, 2.59], [0.01, 3.14, 5.86], [5.74, 4.56, 5.28], [0.89, 9.72, 3.64], [10.91, 2.55, 0.45], [3.48, 6.7, 5.89], [0.57, 6.32, 6.01], [6.42, 7.82, 4.17], [5.88, 2.84, 2.45], [2.77, 2.61, 9.68], [5.35, 1.53, 10.19], [8.88, 5.55, 9.03], [6.71, 0.37, 4.91], [7.84, 5.58, 3.03], [3.69, 0.65, 3.97], [3.66, 6.32, 8.48], [9.84, 7.55, 3.51]], "Zn": [[5.86, 9.19, 7.92], [10.29, 4.93, 5.63], [1.47, 9.56, 0.03], [7.4, 8.28, 10.52], [6.67, 0.26, 9.63], [9.13, 1.87, 0.73], [3.14, 3.61, 0.42], [0.76, 10.95, 5.24], [3.69, 6.91, 4.0], [6.67, 1.08, 6.73], [4.95, 1.1, 2.47], [3.41, 0.88, 10.66], [2.72, 10.04, 3.0], [10.73, 10.84, 2.45], [2.32, 1.83, 2.92], [2.41, 7.05, 9.79], [9.72, 8.22, 1.57], [10.48, 6.95, 9.75], [10.37, 2.71, 3.96], [0.53, 4.1, 10.33], [3.83, 0.67, 6.01], [2.96, 6.47, 1.46], [6.06, 2.96, 0.41], [3.2, 8.69, 6.09], [0.59, 1.36, 10.09], [8.4, 5.27, 10.9], [8.32, 7.14, 7.95], [7.95, 4.29, 8.02], [8.43, 0.79, 4.28], [4.64, 9.31, 0.54], [1.02, 9.8, 8.15], [9.56, 10.13, 10.04], [1.44, 4.86, 2.91], [1.96, 2.99, 5.53], [7.47, 3.73, 5.48], [7.54, 10.5, 1.58], [1.88, 2.29, 7.99], [9.74, 5.76, 2.46], [8.98, 9.97, 7.04], [7.71, 3.65, 2.61]]}}, "density": {"method": "The volume that VASP's r²SCAN+rVV10 gave after the learned potential's quench.", "known_error": "It was 4% from the measured density (root mean square) in 45 oxide glasses and dense films.", "g_per_cm3": 5.85}, "thermal_conductivity": {"method": "Calculated by the harmonic theory of Allen and Feldman, in r²SCAN+rVV10 without spin, by our plane-wave PAW DFT code. That relaxed the cell's atoms again at its volume, to 0.003 eV/Å, and found its force constants by perturbation theory, at 500 eV and Γ. They were interpolated to 4×4×4 wavevectors, with the long-ranged forces of the Born charges. A mode's diffusivity sums its couplings to the others by the heat flux, and we gave that sum's delta function a Gaussian's standard deviation of 0.86 meV, which is four spacings of the lower half of the modes. The modes have Bose–Einstein statistics, and the structure is frozen at every temperature. Anharmonicity, the long free paths of sound waves, any electrons' heat and a film's interfaces are left out.", "known_error": "It usually reads low, and it failed its check on films. For about 55 bulk oxide glasses at room temperature, it gave a median 0.8 of the measured value, and 0.65 to 1.1 for eight in ten. About a quarter of those were measured as diffusivities, which we multiplied by our own heat capacities. For 19 oxide and nitride films the median was 0.8 too, but that range was 0.5 to 1.6, and it predicted the changes between one laboratory's films no better than assuming none. In–Zn and In–Ga–Zn oxides read 0.45 to 0.75, and no oxide of Hf or Zr could be checked. Other temperatures are nearly unchecked, and the cold values can be much lower still, as Si₃N₄'s was at 100 K.", "at_300_k_w_per_m_k": 0.762, "along_x_y_and_z_at_300_k_w_per_m_k": [0.742, 0.763, 0.78], "by_temperature_w_per_m_k": {"100 K": 0.469, "150 K": 0.59, "200 K": 0.67, "250 K": 0.725, "300 K": 0.762, "400 K": 0.806, "500 K": 0.83, "600 K": 0.843}}, "dielectric_response": {"method": "Perturbation theory in r²SCAN+rVV10 by our DFT code, on a shifted 2×2×2 mesh, with the ions' part from the harmonic modes at Γ. One soft mode can dominate that part in a cell.", "known_error": "These weren't themselves checked against measurements. In 356 oxide cells both constants were a median 2% above those of a method in VASP, whose static constant erred by about 25% against measured oxides. That one was 1.6 to 1.8 times too high for five of nine films with much La or Zr, and only 0.4 to 0.6 of the four highest measured constants, those of Nb₂O₅, SrTa₂O₆, LaLuO₃ and a bismuth borate.", "electronic_dielectric_constant": 4.49, "static_dielectric_constant": 12.9, "mean_born_charges_e": {"In": 3.16, "O": -2.09, "Zn": 2.08}}, "notes_on_the_results": {"remarks": ["1 of the 6 melts showed Bragg peaks at first, and ended amorphous only when cooled again, faster."]}, "run_times": ["r²SCAN+rVV10 relaxation, perturbation theory with a field and Allen–Feldman sums in our DFT code (105 atoms): 848 s on 16 vCPUs (AMD EPYC)."]}